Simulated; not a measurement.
{"formula": "Hf2FeAl3", "space_group": "R-3m", "property": "optical response and colour of a metal", "method": {"name": "r²SCAN", "program": "dft", "known_error": "In our tests on 21 metals, its reflectance near 633 nm missed the measured one by 4 percentage points in the median, but by 19 to 28 in copper, TiN and AuAl₂, and in an earlier test by 38 in VN."}, "notes": ["The spectrum is that of independent particles, without local fields or spin–orbit coupling. The free electrons' damping isn't calculated, but taken as 0.1 eV. The transitions between bands are smeared by 0.1 eV, and their lifetimes, which would smooth peaks and dips, are left out.", "A reflectance is a flat surface's at normal incidence, and the colour is that of its mirror reflection in daylight. They and ε are means over polarisations. The film is free-standing and has that mean ε, and the sunlight is AM1.5G. The sphere is far smaller than the wavelength, and a value for a range is a mean over photon energy.", "These are the figures of the magnetic order that is given, and can change much with that order. The plasma energy and colour can be far off if the moments are false.", "The lowest plasmon is taken as the first energy at which ε₁ rises through zero with an ε₂ under 2, or under 5 if that zero is sharp. The strongest peak of energy loss can lie far higher. Over 8 eV ε₁ often grazes zero, so the plasmon can be many eV wide, and another zero could have counted. Its energy hasn't been tested against measurement.", "The remaining notes are on the crystal's structure and ground state.", "r²SCAN puts the magnetic metals Cr, Fe and Co too low in energy beside many of their compounds, so one that has been made can seem unstable, most of all where that element is among its competing phases.", "r²SCAN can give a metal moments that are too large, or that the real one lacks, and can choose the wrong order."], "structure": {"cell": {"a": 5.215, "c": 12.574}, "sites": [["Hf", "6c", 0, 0, 0.373], ["Fe", "3a", 0, 0, 0], ["Al", "9d", 0.5, 0, 0.5]], "relaxed_in": "r²SCAN", "starting_structure": "a calculated one, made by putting other elements into a structure from the Materials Project or the Crystallography Open Database and relaxing it with the learned potential PET-OMat"}, "values": {"unscreened_plasma_energy_of_free_electrons_eV": 3.92, "least_unscreened_plasma_energy_over_polarisations_eV": 3.55, "polarisation_of_plasmon_and_onset": "along c", "lowest_plasmon_eV": 18.04, "interband_onset_eV": null, "reflectance_percent": {"450 nm": 49, "550 nm": 50, "633 nm": 51, "650 nm": 52}, "permittivity_at_633_nm": {"ε1": 0.78, "ε2": 17}, "interband_ε2": {"0.5 eV": 45, "0.75 eV": 41, "1 eV": 28, "1.25 eV": 26, "1.5 eV": 25, "2 eV": 17, "3 eV": 13, "5 eV": 9.7}, "colour_CIELAB": {"L*": 76, "a*": 0, "b*": 1, "C*": 1}, "sunlight_absorbed_by_an_opaque_piece_percent": 44, "daylight_through_a_10_nm_film_percent": 26, "width_of_hyperbolic_range_eV": 0.0, "absorption_of_a_small_sphere_in_water_um2_per_um3": {"400 to 700 nm": 15, "700 to 1350 nm": 5.5}, "mean_interband_ε2_from_800_to_2500_nm": 32}, "ground_state": {"method": "r²SCAN", "program": "dft", "energy_above_hull_meV_per_atom": 7, "magnetic_order": "ferromagnetic"}, "notes_on_the_results": {"notes": ["The free electrons' plasma energy is 3.92 eV (3.5 across c and 4.6 along c). The plasmon is given for light polarised along c, where the crystal conducts best. That polarisation's ε₁ first rises through zero at 1.18 eV, but with an ε₂ of 23 that is too damped to count as a plasmon. The lowest zero that is sharp, or has little loss, is the plasmon at 18.04 eV.", "For light polarised along c, the ε₂ of the transitions between bands is already over 1 at 0.3 eV, the lowest energy that is looked at, so no onset is given. A clear window, in which it stays under 1 just above the plasmon, is looked for only where the plasmon lies under 5 eV.", "At 633 nm, by axis, ε is −0.38 + 18i across c and 3.1 + 16i along c. Depending on the polarisation, it reflects 52% across c and 47% along c, a contrast of 5 points.", "The absorption of a small sphere of it in water has no strong, clear peak between 0.5 and 5 eV, but rises to 47 μm² per μm³ by 5 eV. The sphere's plasmon needs ε₁ near −3.5 and a small ε₂.", "From 2.50 eV to 4.08 eV, ε₁ is negative for one polarisation and positive for another, and that is the widest of several such stretches. But to count as hyperbolic it has to be larger in size than ε₂ in both, and no such range is 0.05 eV wide. Within that stretch it comes nearest at 2.60 eV, where ε is 1.4 + 16i across c and −1.7 + 18i along c.", "The remaining notes are on the crystal's structure and ground state.", "The crystal lies 7 meV per atom above another structure of this formula, one from Alexandria in space group P6_3/mmc."]}, "run_times": {"this_property": ["r²SCAN single point with independent-particle optics (6 atoms, 1,024 k-points, 46 empty bands, k·p interpolation between the k-points, spin-polarised): 5.1 min on one H100 GPU."]}}